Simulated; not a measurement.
{"formula": "RaNiIO6", "space_group": "P312", "property": "refractive index and optical absorption", "method": {"name": "r²SCAN by independent particles, moved to HSE06's gap, without excitons, local fields, phonons or spin–orbit coupling", "program": "dft", "known_error": "We have no test on magnets, and in our tests on 54 other crystals with direct gaps over 1.2 eV, it missed the refractive index measured below the gap by 3% on average."}, "notes": ["The onsets share the error of HSE06's gap. In our tests on 44 magnetic insulators of 3d metals, HSE06 missed the measured gap, mostly an edge of absorption, by 0.7 eV on average, and was usually too wide.", "The remaining notes are on the crystal's structure and ground state.", "Nearly all the compounds of Ra from which the hull is built are copies of like elements' compounds, so a missing competing phase is likelier than usual.", "r²SCAN can choose the wrong magnetic order, or give one to a crystal that really has none."], "caution": "Some of these results are doubtful; see the notes after them.", "structure": {"cell": {"a": 5.124, "c": 6.008}, "sites": [["Ra", "1a", 0, 0, 0], ["Ni", "1d", "1/3", "2/3", 0.5], ["I", "1f", "2/3", "1/3", 0.5], ["O", "6l", 0.3882, 0.0103, 0.6796]], "relaxed_in": "r²SCAN", "starting_structure": "a calculated one, made by putting other elements into a structure from the Materials Project or the Crystallography Open Database, with its cell estimated from like compounds, by learned potentials and a fit to DFT's volumes"}, "values": {"refractive_index_at_long_wavelengths": 1.99, "electronic_permittivity": 3.97, "refractive_index_at_589_nm": 2.13, "refractive_index_at_589_nm_by_polarisation": {"across c": 2.23, "along c": 1.94}, "birefringence_at_long_wavelengths": 0.216, "birefringence_at_589_nm": 0.302, "abbe_number": null, "onset_of_direct_absorption_at_1_per_μm_eV": 2.36, "onset_above_band_gap_eV": 0.1, "onset_of_direct_absorption_at_10_per_μm_eV": 3.47, "direct_absorption_at_589_nm_per_μm": 0, "efficiency_of_an_ideal_solar_cell_0.5_μm_thick_by_direct_absorption_percent": 11.7}, "ground_state": {"method": "r²SCAN", "program": "dft", "energy_above_hull_meV_per_atom": 0, "magnetic_order": "ferromagnetic", "kind_of_order_is_decided_in_this_method": false}, "notes_on_the_results": {"notes": ["Every transition is moved up by 1.58 eV, which makes the least direct gap 2.36 eV, as in HSE06. The band gap in HSE06 is 2.26 eV, and without phonons nothing is absorbed between the two.", "The transition across r²SCAN's least direct gap, at L, is weak: its Kane energy 2|p|²/m is 0.11 eV, as a mean over polarisations (0.16 across c and 0.00 along c). No transition at that point up to 3.0 eV higher has a mean Kane energy of 1 eV.", "Some polarisation reaches 1 per μm at 2.36 eV, and at 2.60 eV all of them do, a spread of 0.24 eV. By axis, it is first reached at 2.36 eV across c and 2.60 eV along c.", "Up to 9 eV, the mean ε₂, smoothed by 0.1 eV, has 6 peaks, of which the lowest in energy and the most prominent are 1.3 at 2.6 eV, 1.6 at 3.6 eV, 2.6 at 4.4 eV and 3.2 at 5.5 eV.", "The mean index rises by 0.0273 from 656 to 486 nm, for an Abbe number of 41.6, which doesn't count, since the crystal absorbs at or near those wavelengths.", "Sunlight (AM1.5G) offers 9.5 mA/cm² above the band gap of 2.26 eV, of which a film 500 nm thick on a mirror, with no reflection at its front, absorbs 6.5 by direct transitions. With only the radiative loss of a perfect absorber with that gap, a film's efficiency would be 11.7%. That is as uncertain as the absorption near the edge.", "The shift exceeds the gap that it corrects, so the strength of the absorption near the edge is uncertain. Where that absorption is strong, the index is uncertain too, even at long wavelengths. In a magnet one shift for all transitions is crude, and those within an ion's own shell, which colour many such crystals, are missing. Its magnetic order, with its orbitals, has less symmetry than the given structure, and so adds to any difference between polarisations. Domains, or warmth, would average that part out. If p, d or f levels of I form a band edge, spin–orbit coupling mixes them, which can brighten a weak or forbidden transition, though not one that parity forbids, and can shrink the spread between polarisations.", "The order of its spins splits polarisations that the given structure makes alike, so the spread of the onsets is unsure, and the birefringence may owe something to that order.", "The remaining notes are on the crystal's structure and ground state.", "The magnetic order is undecided, since the lowest states are too close to rank with confidence.", "A distortion to a lower symmetry strains the crystal by up to 2.2% and shifts atoms by up to 0.10 Å, which is averaged out in the structure that is given.", "Without a U, the gap in r²SCAN of a compound with moments on an open d shell can be several times too narrow."]}, "run_times": {"this_property": ["HSE06 single point with band energies (9 atoms, 48 k-points, bands at 3 k-points, spin-polarised): 25 s on 16 vCPUs (AMD EPYC).", "r²SCAN single point with independent-particle optics, 2 runs (9 atoms, 294 k-points, spin-polarised): 44 s (1 k-point for the optics, 23 empty bands) and 2.8 min (40 empty bands, k·p interpolation between the k-points) on 16 vCPUs (AMD EPYC).", "Together these used 63 vCPU-minutes."]}}